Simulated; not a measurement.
{"formula": "ScAu4In", "space_group": "Cmmm", "property": "orbital make-up of the electronic states", "method": {"name": "r²SCAN, with Löwdin's projections of the states", "program": "our DFT code", "known_error": "In our tests on 61 crystals, our DFT code and VASP agreed within 0.05 eV on a centre and 1 point on a share nine times in ten, but another choice of orbitals often changes a share by 10 to 60% of itself, and typically moves a centre by 0.1 eV, or by 0.3 for an early metal's d and 0.7 for a metal's p."}, "notes": ["Our DFT code projects the states on free atoms' orbitals, made orthogonal by Löwdin's method, and our own script averages over energy, so counts and shares are approximate.", "A shell's centre is the mean energy of the middle 80% of its filled states, over all its element's atoms, and its marks are the means around their 10% and 90% points. Its count includes its share of the bonds, so a formally empty shell has one too.", "Energies are from the Fermi level, and states are counted down to −12 eV, or −17 for Sc 3d, In 5s and In 5p. A shell may have gaps between its marks, so its centre is a mean and needn't be a level. Weight in a distant band can pull a mark far out, and the centre too.", "Densities of states are of both spins, and are converged to about 5%, except beside narrow peaks and in dips. Those at the Fermi level are averaged over about 0.1 eV, so beside a steep edge they take in its tail.", "The rest of the states lies in shells that aren't named, such as most elements' outer s, or in no orbital, as between the atoms. Most metals' empty p shells aren't projected on, so their neighbours' counts and shares take in part of that weight.", "The d shell of Sc is wide enough to take in part of the neighbours' states, so its weight in the filled states and at the Fermi level can be too high.", "These states are calculated without spin–orbit coupling, which would split Au 5d and In 5p."], "structure": {"cell": {"a": 4.999, "b": 8.9, "c": 4.986}, "sites": [["Sc", "2a", 0, 0, 0], ["Au", "4i", 0, 0.3333, 0], ["Au", "4j", 0, 0.1639, 0.5], ["In", "2c", 0.5, 0, 0.5]], "relaxed_in": "r²SCAN", "starting_structure": "a calculated one from the Alexandria database"}, "values": {"filled_shells": {"Sc 3d": {"electrons_per_atom": 1.9, "centre_eV": -2.53, "lower_mark_eV": -6.2, "upper_mark_eV": -0.2}, "Au 5d": {"electrons_per_atom": 9.7, "centre_eV": -4.74, "lower_mark_eV": -6.2, "upper_mark_eV": -3.2}, "In 5s": {"electrons_per_atom": 1.3, "centre_eV": -6.33, "lower_mark_eV": -8.9, "upper_mark_eV": -1.0}, "In 5p": {"electrons_per_atom": 2.5, "centre_eV": -3.95, "lower_mark_eV": -7.1, "upper_mark_eV": -0.7}}, "states_at_the_fermi_level_per_eV_per_atom": 0.35, "mean_states_per_eV_per_atom_in_ranges_from_the_fermi_level": {"−1.5 to 0 eV": 0.36, "−0.3 to 0 eV": 0.43, "0 to 0.3 eV": 0.27, "0 to 1.5 eV": 0.26}, "shares_at_the_fermi_level_percent": {"Sc 3d": 37, "In 5p": 14, "Au 5d": 10, "In 5s": 4, "the rest": 36}, "states_at_the_fermi_level_per_eV_per_atom_of_its_element": {"Sc 3d": 0.78, "Au 5d": 0.05, "In 5s": 0.077, "In 5p": 0.3}}, "ground_state": {"method": "r²SCAN", "program": "our DFT code", "energy_above_hull_meV_per_atom": 20, "magnetic_order": "none"}, "notes_on_the_results": {"notes": ["Within 1.5 eV of the Fermi level the density of states, per eV and atom and averaged over about 0.1 eV, is highest (0.45) at the upper end of that range. Within 1.5 eV of the Fermi level it is lowest (0.15) at +0.70 eV."]}, "run_times": {"this_property": ["Our DFT code, r²SCAN single point with density of states (6 atoms, 448 k-points, 2,925-point k-mesh for the density of states): 23 s on 16 vCPUs (AMD EPYC)."]}}